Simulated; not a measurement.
{"formula": "PtBiSb", "space_group": "P2_13", "property": "band gap", "method": {"name": "HSE06, without phonons or spin–orbit coupling, but for the values that name the coupling", "program": "dft", "known_error": "In our tests HSE06 closed several narrow gaps, of up to 0.3 eV, and an optical one of 0.75 eV. A zero can also be false where the real crystal has a lower symmetry."}, "structure": {"cell": {"a": 6.638}, "sites": [["Pt", "4a", 0.2597, 0.2597, 0.2597], ["Bi", "4a", 0.6224, 0.6224, 0.6224], ["Sb", "4a", 0.8759, 0.8759, 0.8759]], "relaxed_in": "r²SCAN", "starting_structure": "a calculated one from the Materials Project"}, "values": {"band_gap_eV": 0.0, "band_gap_with_spin_orbit_eV": 0.0}, "ground_state": {"method": "r²SCAN", "program": "dft", "energy_above_hull_meV_per_atom": 12, "band_gap_eV": 0.0, "band_gap_with_spin_orbit_eV": 0.0, "magnetic_order": "none"}, "notes_on_the_results": {"notes": ["The valence and conduction bands overlap, by at least 0.43 eV.", "When HSE06 is made self-consistent with spin–orbit coupling, any gap is still under 0.05 eV."]}, "run_times": {"this_property": ["HSE06 single point with band energies (12 atoms, 54 k-points, bands at 4 k-points): 36 s on 16 vCPUs (AMD EPYC).", "HSE06+SOC single point with band energies (12 atoms, 54 k-points, bands at 3 k-points): 7.4 min on 16 vCPUs (AMD EPYC).", "Together these used 2.1 vCPU-hours."]}}